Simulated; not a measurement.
{"formula": "LaMo3(BO3)4", "space_group": "R32", "property": "effective masses", "method": {"name": "r²SCAN+U without spin–orbit coupling or phonons, as the bare bands' conductivity masses, averaged over each edge's carriers at 300 K", "program": "The DFT code and BoltzTraP2 26.3.1"}, "notes": ["A carrier's mass is the harmonic mean over directions.", "The distance to the next band is the least at one k-point, among the states within 0.1 eV of the edge.", "The masses are averaged over magnetic domains.", "The moments are held in their order, which a real crystal may have lost at 300 K. Another order, even of nearly the same energy, can halve or double a heavy mass.", "Values are capped at 50 mₑ. A heavier mass is only rough, and the interpolation's noise can make it far too light.", "These masses can depend strongly on the U, and with the same U two codes differed by a quarter in one of our tests. Real carriers in such a crystal may hop as small polarons, which are left out.", "The remaining notes are on the crystal's structure and ground state.", "The gap in r²SCAN+U may be too narrow, but a U on Mo or W can also open a gap in a crystal that is really a metal.", "r²SCAN+U can choose the wrong magnetic order, or give one to a crystal that really has none."], "caution": "Some of these results are doubtful; see the notes after them.", "values": {"electron_mass_mₑ": "over 50", "electron_masses_by_direction_mₑ": {"in the ab plane": "over 50", "along c": "over 50"}, "electron_density_of_states_mass_mₑ": 30, "effective_density_of_conduction_states_at_300_K_per_cm3": 4.2e+21, "distance_to_the_next_conduction_band_of_its_spin_eV": 0.0, "hole_mass_mₑ": 11, "hole_masses_by_direction_mₑ": {"in the ab plane": 9.4, "along c": 18}, "hole_density_of_states_mass_mₑ": 8.9, "effective_density_of_valence_states_at_300_K_per_cm3": 6.7e+20, "distance_to_the_next_valence_band_of_its_spin_eV": 0.0}, "structure": {"cell": {"a": 9.876, "c": 8.031}, "sites": [["La", "3a", 0, 0, 0], ["Mo", "9d", 0.5529, 0, 0], ["B", "3b", 0, 0, 0.5], ["B", "9e", 0.4443, 0, 0.5], ["O", "9e", 0.5847, 0, 0.5], ["O", "9e", 0.8608, 0, 0.5], ["O", "18f", 0.0231, 0.2149, 0.1783]], "relaxed_in": "r²SCAN+U (U = 2.7 eV on Mo)", "starting_structure": "a calculated one from the Alexandria database"}, "ground_state": {"method": "r²SCAN+U", "program": "dft", "energy_above_hull_meV_per_atom": 27, "magnetic_order": "antiferromagnetic"}, "notes_on_the_results": {"notes": ["Electrons: 150 mₑ in the ab plane and 97 along c, with a harmonic mean of 120. Their density-of-states mass, with all bands and valleys, is 30.4 mₑ. At the edge's own wavevector, the next band of its spin lies 0.03 eV higher. Among the states within 0.1 eV of the edge, that vertical distance falls to zero.", "The magnetic cell is twice as large as the crystal's primitive cell. That folds the bands, so the next band can be the same one, brought from another wavevector.", "The remaining notes are on the crystal's structure and ground state.", "A U works against bonds between atoms of Mo or W, and favours moments in their place: in our tests with r²SCAN, it removed the pairs of MoO₂'s measured structure, and took the real La₂Mo₂O₇ from 9 to 67 meV per atom above the hull. Here such atoms have moments and lie near enough to bond, so those moments, the structure and any gap may be false, and the crystal may seem more stable than it is."], "on_the_method": {"known_error": "We have no test on magnets or on bands as narrow as its electrons' and holes', whose masses depend strongly on the functional and the U, and whose real carriers often hop as small polarons."}}, "run_times": {"this_property": ["r²SCAN+U single point with band energies, 5 runs (40 atoms, 108 k-points, spin-polarised): from 41 s (bands at 2 k-points) to 5.5 min (bands at 320 k-points) on 16 vCPUs (AMD EPYC), summing to 16 min.", "BoltzTraP2, band interpolation and Boltzmann transport (40 atoms, 50 bands, 139 irreducible k-points): 9 s on 4 vCPUs (AMD EPYC).", "Together these used 4.2 vCPU-hours."]}}